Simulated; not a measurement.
{"formula": "NbVFe", "space_group": "Amm2", "property": "electric field gradients and quadrupole couplings", "method": {"name": "r²SCAN", "program": "dft", "known_error": "In our tests on 74 crystals, none a known magnet or with a U, 83 quadrupole couplings lay typically 10% from the measured ones, but small ones can be far off, and in four salts with nearly degenerate d orbitals Fe's Mössbauer splittings were mostly 1.6 to 3 times too large."}, "notes": ["The gradients are for atoms at rest. Vzz is the tensor's principal value of largest size. A coupling is the size of eQVzz/h, for the isotope's tabulated quadrupole moment Q (Stone, IAEA, INDC(NDS)-0833, 2021). A site's number counts its element's sites in the structure's order.", "The gradients are those of the magnetic state, whose order, uneven filling of the orbitals or slight distortion can give a site a gradient or an asymmetry that the structure's symmetry forbids. Where it makes a site's atoms differ, the largest is given. An NQR line leaves out the hyperfine field of that order, which would split it.", "The remaining notes are on the crystal's structure and ground state.", "r²SCAN puts the magnetic metals Cr, Fe and Co too low in energy beside many of their compounds, so one that has been made can seem unstable, most of all where that element is among its competing phases.", "r²SCAN can give a metal moments that are too large, or that the real one lacks, and can choose the wrong order."], "caution": "Some of these results are doubtful; see the notes after them.", "structure": {"cell": {"a": 8.091, "b": 4.969, "c": 8.565}, "sites": [["Nb", "4c", 0.1924, 0, 0], ["Nb", "4c", 0.3112, 0, 0.3326], ["V", "2a", 0, 0, 0.4945], ["V", "2b", 0.5, 0, 0.8274], ["V", "4d", 0, 0.2486, 0.2482], ["Fe", "4c", 0.253, 0, 0.6615], ["Fe", "4e", 0.5, 0.2455, 0.0753]], "relaxed_in": "r²SCAN", "starting_structure": "a guess, made by putting other elements into another crystal's structure, and relaxing or resizing it with learned potentials"}, "values": {"sites": {"Nb1": {"Vzz_1e21_V_per_m2": 1.53, "asymmetry": 0.08, "Vzz_axis": "towards a neighbouring V", "isotope": "93Nb", "quadrupole_coupling_size_MHz": 11.8, "highest_NQR_line_MHz": 1.97}, "Nb2": {"Vzz_1e21_V_per_m2": -1.39, "asymmetry": 0.09, "Vzz_axis": "towards a neighbouring Nb", "isotope": "93Nb", "quadrupole_coupling_size_MHz": 10.8, "highest_NQR_line_MHz": 1.79}, "V1": {"Vzz_1e21_V_per_m2": -2.38, "asymmetry": 0.86, "isotope": "51V", "quadrupole_coupling_size_MHz": 3.0, "highest_NQR_line_MHz": 0.592}, "V2": {"Vzz_1e21_V_per_m2": -2.52, "asymmetry": 0.46, "isotope": "51V", "quadrupole_coupling_size_MHz": 3.17, "highest_NQR_line_MHz": 0.663}, "V3": {"Vzz_1e21_V_per_m2": -1.98, "asymmetry": 0.98, "isotope": "51V", "quadrupole_coupling_size_MHz": 2.49, "highest_NQR_line_MHz": 0.479}, "Fe1": {"Vzz_1e21_V_per_m2": -2.25, "asymmetry": 0.22}, "Fe2": {"Vzz_1e21_V_per_m2": 2.87, "asymmetry": 0.62}}}, "ground_state": {"method": "r²SCAN", "program": "dft", "energy_above_hull_meV_per_atom": 6, "magnetic_order": "antiferromagnetic"}, "notes_on_the_results": {"notes": ["By Löwdin's projections, Nb1's d orbitals hold 4.40 electrons, and dxy + dx²−y² − (dxz + dyz)/2 − dz² is +0.01, with z along the axis of Vzz; Nb2's d orbitals hold 4.43 electrons, and dxy + dx²−y² − (dxz + dyz)/2 − dz² is +0.02, with z along the axis of Vzz. These counts move charge from anions to cations, so they compare only between sites with like neighbours, and to about 0.03 electron. A positive imbalance makes Vzz more positive, but uneven p orbitals, which aren't counted, often outweigh it.", "At V1, V2, V3, Fe1 and Fe2, a coarser mesh of k-points may change the gradient by up to a quarter, or by 0.04 × 10²¹ V/m² where it is small.", "Where the asymmetry is near 1, Vzz's sign and axis say little."]}, "run_times": {"this_property": ["r²SCAN single point with electric field gradients, 2 runs (24 atoms, spin-polarised): 73 s (300 k-points) and 2.1 min (576 k-points) on 16 vCPUs (AMD EPYC).", "r²SCAN single point (24 atoms, 240 k-points, spin-polarised): 2.1 min on 16 vCPUs (AMD EPYC).", "Together these used 87 vCPU-minutes."]}}